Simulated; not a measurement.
{"molecule": "RuI2(CO)3", "what": "How tricarbonyldiiodoruthenium ionises, takes up an electron and breaks into ions, in the gas", "formula": "C3I2O3Ru", "ligands": {"CO": "carbonyl"}, "about": "Each species is calculated as one molecule in vacuum, in its lowest form found. Molecules are chosen to fill series, and some have never been made.", "series": ["The ions of Ru(CO)3X2, in the gas", "The ions of RuIₙ(CO)3, in the gas", "The ions of RuI2(CO)ₙ, in the gas", "Ions by the loss of X from Ru(CO)3X2, in the gas", "Ions by the loss of I from RuI2(CO)ₙ, in the gas", "Ions by the loss of CO from Ru(CO)3X2, in the gas", "Ions by the loss of CO from RuIₙ(CO)3, in the gas", "Ions by the loss of CO from RuI2(CO)ₙ, in the gas"], "method": {"program": "PySCF 2.15.1, with density fitting. Our own code converges most of its orbitals, by direct minimisation, moves the atoms, and does some of its sums in a faster order.", "structures": "Relaxed in ωB97X-D3(BJ) and def2-TZVP (def2-SVP on C and H past 12 atoms), with core potentials beyond Kr, and with diffuse s and p functions for an anion. Differences of its forces gave the harmonic vibrations. Hirshfeld's charges and spins rest on spherical, spin-restricted Hartree–Fock atoms in their ground configurations, with fractional fillings.", "search": "A neutral's shapes, conformers and spins were searched with the learned potential OrbMol-v2, and then with DFT. Each ion was relaxed in its likely spins, first in def2-SVP, from the neutral's structure, from forms that the potential proposed and, with up to 8 atoms, from stretched and bent ones. It's the lowest form that any start reached, even if its bonds changed. Other isomers weren't searched for, and may lie lower. For RuI2(CO)2⁺, a low form with other bonds that the search had passed over was then tried in ωB97M-V. Whatever its spin, such a further form is given only if, with the shared terms, it's over 0.05 eV below the first in ωB97M-V, and below it in another functional too.", "energies": "Differences of single points on those structures, with all electrons and scalar relativity (X2C), in x2c-TZVPPall with diffuse s, p and d functions (on H, x2c-TZVPall with a diffuse s). Each electronic state is the lowest found in ωB97X-D3(BJ), and the other methods start from it. Open shells are unrestricted, and so is a singlet where that was found to lower it. The main method is ωB97M-V, whose VV10 term is added after convergence, and B2GP-PLYP is a double hybrid. Each species has the spin that is lowest in ωB97M-V, unless all three other functionals put another lower. PBE0, and r²SCAN more so, tend to spread a hole or an extra electron too widely, which makes such ions too stable. An anion counts only if it holds its electron, in ωB97M-V and at its own structure, since the energy of one that doesn't depends on the basis.", "shared_terms": "Every method's value includes the same spin–orbit shift, from two-component X2C with Boettger's screening, in a split-valence basis, with 30% exact and 70% non-collinear Slater exchange, whose spin part is scaled where a transition metal's spin would otherwise change. In tests that scaling itself lowered a state by up to 0.14 eV (2% of an ionisation energy), and which states had it isn't recorded. The shift can also miss much of a degenerate level's lowering, which matters most in small radicals of heavy metals. Adiabatic values and thresholds are for 0 K, with the same unscaled zero-point energies. Vertical ones have none. An affinity is positive where the anion lies below the neutral.", "neutrals_whose_search_was_refined_in_PBE0-D3(BJ)_in_dft": ["CO"]}, "checks_against_measurements": ["On 24 measured vertical ionisation energies of transition metals' compounds (d⁰ and d¹⁰ halides and oxides, metallocenes and two carbonyls), ωB97M-V is off by a mean of 0.22 eV (2.3%), which passes the limit of 5% that was set beforehand, as do its trends. It had no case like this one, so this counts as unchecked.", "On 23 measured adiabatic ionisation energies of transition metals' compounds (small oxides, carbonyls, Cp compounds and three monofluorides), ωB97M-V is off by a mean of 0.22 eV (2.9%), which passes the limit of 5% that was set beforehand, as do its trends. It had no case like this one, so this counts as unchecked.", "On 36 measured adiabatic electron affinities of transition metals' compounds (mostly oxides and carbonyls, with only two halides), ωB97M-V is off by a mean of 0.20 eV (9.8%), which passes the limit of 12% that was set beforehand, as do its trends. It had no case like this one, so this counts as unchecked.", "On 14 measured vertical detachment energies (two thirds of them of metal halides' closed-shell anions), ωB97M-V is off by a mean of 0.13 eV (2.7%), but that is too few to judge. It gave no value for 1 more. Its mean signed error is -2.0%, and its largest is 0.22 eV. Its differences between related molecules are 17% off, and 5 of the 5 that are clearly not zero have the right sign. The other methods' mean errors are PBE0-D3(BJ) 11.1% on 14, r²SCAN-D4 15.0% on 14, B2GP-PLYP-D3(BJ) 5.4% on 14, CCSD(T) 1.2% on 14.", "On 16 measured thresholds of dissociative ionisation (of halomethanes, three hydrides and three carbonyls), ωB97M-V is off by a mean of 0.25 eV (2.1%), which passes the limit of 3% that was set beforehand, as do its trends. It had no case like this one, so this counts as unchecked.", "Vertical affinities and the other thresholds have no check of their own."], "check_of_the_search": "120 of these molecules, of up to 25 atoms, were drawn at random and calculated again from other starts, with twice the search. Of 63 main-group ones, 59 kept their ionisation energies and adiabatic affinity within 0.05 eV (about 0.5% of an ionisation energy), and in 1 a value changed by over 0.2 eV or only one search found the ion. Of 57 with a transition metal, 54 kept their ionisation energies and adiabatic affinity within 0.05 eV (about 0.5% of an ionisation energy), and in none a value changed by over 0.2 eV or only one search found the ion.", "check_in_a_second_code": "Psi4 1.11 repeated ωB97M-V's single points for 56 small molecules drawn at random, from its own first guess and with no search for the electronic state. Of 99 adiabatic ionisation energies and affinities, 88 agree within 0.02 eV (about 0.2% of an ionisation energy, or 1% of an affinity), and 9 differ by over 0.1 eV. In 8 of those Psi4's total energies are the higher, as they would be if it stopped in a higher state. The median difference is 0.3 meV. ", "doubts": ["ωB97X-D3(BJ)'s bonds from iodine to heavy atoms are often 1 to 2% shorter than PBE0-D3(BJ)'s, and probably too short and stiff. We estimate that this lowers every method's vertical affinity and detachment energy by about 0.05 eV for each iodine, and by up to 0.3 eV (10 to 17%) in SnI4.", "Some of these results are doubtful; see the notes after them."], "ionisation": {"vertical_ionisation_energy": {"eV": {"ωB97M-V": 8.52, "PBE0-D3(BJ)": 8.3, "r²SCAN-D4": 8.2, "B2GP-PLYP-D3(BJ)": 8.23}, "agreement": "They agree on its sign, and span 0.32 eV (4% of ωB97M-V's).", "of_which_eV": {"spin–orbit": -0.3}}, "adiabatic_ionisation_energy": {"the_ion_is": "rearranged", "eV": {"ωB97M-V": 8.25, "PBE0-D3(BJ)": 8.14, "r²SCAN-D4": 8.16, "B2GP-PLYP-D3(BJ)": 8.21}, "agreement": "They agree on its sign, and span 0.11 eV (1% of ωB97M-V's).", "of_which_eV": {"zero-point": 0.01, "spin–orbit": -0.05}}, "the_ion's_relaxation_from_the_neutral's_structure_in_ωB97M-V_eV": -0.54, "the_orbital_that_is_emptied_in_ωB97M-V": {"percent_on": {"I 5p": 78, "Ru 4d": 20}, "rms_radius_Å": 2.7, "without_that_electron_it_is_a": "doublet"}, "notes": ["RuI2(CO)3⁺ has 1 new I–I contact at a bonding distance (3.06 Å).", "A spectrum is unlikely to show the adiabatic value, since that form is so unlike the neutral, and a barrier may lie between them.", "In the search's def2-SVP, the lowest form with the neutral's bonds is a doublet 0.5 eV higher, which may not be a minimum."]}, "attachment": {"vertical_electron_affinity": {"eV": {"ωB97M-V": 2.52, "PBE0-D3(BJ)": 2.54, "r²SCAN-D4": 2.53, "B2GP-PLYP-D3(BJ)": 2.53}, "agreement": "They agree on its sign, and span 0.02 eV (1% of ωB97M-V's).", "of_which_eV": {"spin–orbit": -0.03}}, "adiabatic_electron_affinity": {"eV": {"ωB97M-V": 2.89, "PBE0-D3(BJ)": 2.97, "r²SCAN-D4": 3.07, "B2GP-PLYP-D3(BJ)": 3.02}, "agreement": "They agree on its sign, and span 0.18 eV (6% of ωB97M-V's).", "of_which_eV": {"zero-point": 0.03, "spin–orbit": -0.03}}, "anion's_vertical_detachment_energy": {"eV": {"ωB97M-V": 3.19, "PBE0-D3(BJ)": 3.13, "r²SCAN-D4": 3.07, "B2GP-PLYP-D3(BJ)": 3.18}, "agreement": "They agree on its sign, and span 0.12 eV (4% of ωB97M-V's).", "of_which_eV": {"spin–orbit": -0.06}}, "the_ion's_relaxation_from_the_neutral's_structure_in_ωB97M-V_eV": -0.33, "the_extra_electron's_orbital_in_the_relaxed_anion_in_ωB97M-V": {"percent_on": {"Ru 4d": 43, "I 5p": 15, "C 2p": 14, "C 2s": 13, "O 2p": 6, "beyond the free atoms' filled and partly filled shells": 6}, "rms_radius_Å": 2.0, "without_that_electron_it_is_a": "singlet"}}, "breaking": {"a_threshold_is": "The least energy that an electron has to bring, for two parts at rest in their lowest forms. An ion can appear later than that, since no barrier or rate of breaking is calculated, and attachment happens only at the molecule's resonances, which aren't calculated either. A negative threshold means that the step gives out energy. To break a bond into neutrals or an ion pair, an electron usually has to excite the molecule first, which can take several eV more than the energy given. Only the breaks that are listed were calculated, and another, such as one within a ligand or the loss of H2 or HX, may need less.", "breaks": [{"parts": [{"species": "RuI(CO)3", "name": "tricarbonyliodoruthenium", "spins": {"RuI(CO)3": "doublet", "RuI(CO)3⁺": "singlet", "RuI(CO)3⁻": "singlet"}, "in_ωB97M-V_eV": {"adiabatic ionisation energy": 7.96, "adiabatic electron affinity": 2.64}}, {"species": "I", "name": "iodine atom", "spins": {"I": "doublet", "I⁺": "triplet", "I⁻": "singlet"}, "in_ωB97M-V_eV": {"adiabatic ionisation energy": 10.32, "adiabatic electron affinity": 2.92}}], "thresholds": [{"bond dissociation energy at 0 K": "RuI2(CO)3 → RuI(CO)3 + I", "eV": {"ωB97M-V": 1.85, "PBE0-D3(BJ)": 2.02, "r²SCAN-D4": 2.06, "B2GP-PLYP-D3(BJ)": 2.17}, "agreement": "They agree on its sign, and span 0.32 eV (17% of ωB97M-V's).", "of_which_eV": {"zero-point": -0.04, "spin–orbit": -0.27}}, {"dissociative ionisation": "e⁻ + RuI2(CO)3 → RuI(CO)3⁺ + I + 2 e⁻", "eV": {"ωB97M-V": 9.81, "PBE0-D3(BJ)": 9.88, "r²SCAN-D4": 9.81, "B2GP-PLYP-D3(BJ)": 9.96}, "agreement": "They agree on its sign, and span 0.15 eV (2% of ωB97M-V's).", "of_which_eV": {"zero-point": -0.02, "spin–orbit": -0.29}, "dissociation_energy_of_RuI2(CO)3⁺_into_these_in_ωB97M-V_eV": 1.56}, {"dissociative ionisation": "e⁻ + RuI2(CO)3 → RuI(CO)3 + I⁺ + 2 e⁻", "eV": {"ωB97M-V": 12.17, "PBE0-D3(BJ)": 12.38, "r²SCAN-D4": 12.44, "B2GP-PLYP-D3(BJ)": 12.44}, "agreement": "They agree on its sign, and span 0.27 eV (2% of ωB97M-V's).", "of_which_eV": {"zero-point": -0.04, "spin–orbit": -0.48}, "dissociation_energy_of_RuI2(CO)3⁺_into_these_in_ωB97M-V_eV": 3.93}, {"dissociative attachment": "e⁻ + RuI2(CO)3 → RuI(CO)3⁻ + I", "eV": {"ωB97M-V": -0.79, "PBE0-D3(BJ)": -0.82, "r²SCAN-D4": -0.97, "B2GP-PLYP-D3(BJ)": -1.11}, "agreement": "They agree on its sign, and span 0.32 eV (41% of ωB97M-V's).", "of_which_eV": {"zero-point": -0.05, "spin–orbit": -0.26}, "dissociation_energy_of_RuI2(CO)3⁻_into_these_in_ωB97M-V_eV": 2.1}, {"dissociative attachment": "e⁻ + RuI2(CO)3 → RuI(CO)3 + I⁻", "eV": {"ωB97M-V": -1.07, "PBE0-D3(BJ)": -0.95, "r²SCAN-D4": -0.95, "B2GP-PLYP-D3(BJ)": -0.74}, "agreement": "They agree on its sign, and span 0.33 eV (31% of ωB97M-V's).", "of_which_eV": {"zero-point": -0.04, "spin–orbit": 0.03}, "dissociation_energy_of_RuI2(CO)3⁻_into_these_in_ωB97M-V_eV": 1.82}, {"ion pair": "e⁻ + RuI2(CO)3 → RuI(CO)3⁺ + I⁻ + e⁻", "eV": {"ωB97M-V": 6.88, "PBE0-D3(BJ)": 6.91, "r²SCAN-D4": 6.8, "B2GP-PLYP-D3(BJ)": 7.04}, "agreement": "They agree on its sign, and span 0.24 eV (3% of ωB97M-V's).", "of_which_eV": {"zero-point": -0.02, "spin–orbit": 0.01}}]}, {"parts": [{"species": "RuI2(CO)2", "name": "dicarbonyldiiodoruthenium", "spins": {"RuI2(CO)2": "singlet", "RuI2(CO)2⁺": "doublet", "RuI2(CO)2⁻": "doublet"}, "in_ωB97M-V_eV": {"adiabatic ionisation energy": 8.56, "adiabatic electron affinity": 3.24}}, {"species": "CO", "name": "carbon monoxide", "spins": {"CO": "singlet", "CO⁺": "doublet"}, "in_ωB97M-V_eV": {"adiabatic ionisation energy": 14.21}, "notes": ["No form of CO⁻ was found that holds its electron and lies less than 1 eV above CO, in ωB97X-D3(BJ) and without zero-point energy."]}], "thresholds": [{"bond dissociation energy at 0 K": "RuI2(CO)3 → RuI2(CO)2 + CO", "eV": {"ωB97M-V": 1.24, "PBE0-D3(BJ)": 1.31, "r²SCAN-D4": 1.26, "B2GP-PLYP-D3(BJ)": 1.31}, "agreement": "They agree on its sign, and span 0.07 eV (6% of ωB97M-V's).", "of_which_eV": {"zero-point": -0.09, "spin–orbit": 0.0}}, {"dissociative ionisation": "e⁻ + RuI2(CO)3 → RuI2(CO)2⁺ + CO + 2 e⁻", "eV": {"ωB97M-V": 9.8, "PBE0-D3(BJ)": 9.73, "r²SCAN-D4": 9.64, "B2GP-PLYP-D3(BJ)": 9.67}, "agreement": "They agree on its sign, and span 0.16 eV (2% of ωB97M-V's).", "of_which_eV": {"zero-point": -0.09, "spin–orbit": -0.26}, "dissociation_energy_of_RuI2(CO)3⁺_into_these_in_ωB97M-V_eV": 1.55}, {"dissociative ionisation": "e⁻ + RuI2(CO)3 → RuI2(CO)2 + CO⁺ + 2 e⁻", "eV": {"ωB97M-V": 15.46, "PBE0-D3(BJ)": 15.29, "r²SCAN-D4": 15.1, "B2GP-PLYP-D3(BJ)": 15.33}, "agreement": "They agree on its sign, and span 0.36 eV (2% of ωB97M-V's).", "of_which_eV": {"zero-point": -0.08, "spin–orbit": 0.0}, "dissociation_energy_of_RuI2(CO)3⁺_into_these_in_ωB97M-V_eV": 7.21}, {"dissociative attachment": "e⁻ + RuI2(CO)3 → RuI2(CO)2⁻ + CO", "eV": {"ωB97M-V": -2.0, "PBE0-D3(BJ)": -1.78, "r²SCAN-D4": -1.74, "B2GP-PLYP-D3(BJ)": -1.79}, "agreement": "They agree on its sign, and span 0.26 eV (13% of ωB97M-V's).", "of_which_eV": {"zero-point": -0.11, "spin–orbit": 0.02}, "dissociation_energy_of_RuI2(CO)3⁻_into_these_in_ωB97M-V_eV": 0.89}, {"ion pair": "e⁻ + RuI2(CO)3 → RuI2(CO)2⁻ + CO⁺ + e⁻", "eV": {"ωB97M-V": 12.22, "PBE0-D3(BJ)": 12.19, "r²SCAN-D4": 12.09, "B2GP-PLYP-D3(BJ)": 12.23}, "agreement": "They agree on its sign, and span 0.14 eV (1% of ωB97M-V's).", "of_which_eV": {"zero-point": -0.1, "spin–orbit": 0.02}}]}], "notes": ["In ωB97M-V the lowest dissociative ionisation here is e⁻ + RuI2(CO)3 → RuI2(CO)2⁺ + CO + 2 e⁻, at 9.80 eV. It's the lowest in the other methods too.", "In ωB97M-V the lowest dissociative attachment here is e⁻ + RuI2(CO)3 → RuI2(CO)2⁻ + CO, at -2.00 eV. It's the lowest in the other methods too."]}, "structures": [{"species": "RuI2(CO)3", "spin": "singlet", "spins_relaxed": ["singlet", "triplet", "quintet"], "starts_relaxed": {"by the learned potential": 30, "by DFT": 6}, "in_ωB97X-D3(BJ)": {"parts": [{"part": "Ru", "count": 1, "Hirshfeld_charge_e": 0.28}, {"part": "I", "count": 2, "distances_Å": {"Ru–I": 2.609}, "Hirshfeld_charge_e": -0.21}, {"part": "CO", "count": 2, "distances_Å": {"Ru–C": 1.97}, "Hirshfeld_charge_e": 0.07}, {"part": "CO", "count": 1, "distances_Å": {"Ru–C": 1.813}, "Hirshfeld_charge_e": 0.01}], "angles_degrees": {"C–Ru–C": [91, 179], "C–Ru–I": [90, 99], "I–Ru–I": [163]}, "zero_point_energy_eV": 0.742, "atoms_Å": "Ru 0.000 0.000 0.000; I -0.429 0.300 -2.556; I 0.273 0.471 2.551; C -1.917 -0.359 0.277; O -3.008 -0.584 0.436; C 1.909 0.401 -0.275; O 3.004 0.608 -0.433; C 0.355 -1.778 0.007; O 0.578 -2.892 0.013"}}, {"species": "RuI2(CO)3⁺", "spin": "doublet", "⟨S²⟩_in_ωB97M-V": 0.76, "spins_relaxed": ["doublet", "quartet"], "starts_relaxed": {"by the learned potential": 26, "by DFT": 4}, "in_ωB97X-D3(BJ)": {"parts": [{"part": "Ru", "count": 1, "Hirshfeld_charge_e": 0.36, "Hirshfeld_spin": 0.02}, {"part": "I", "count": 2, "distances_Å": {"Ru–I": 2.612}, "Hirshfeld_charge_e": 0.13, "Hirshfeld_spin": 0.49}, {"part": "CO", "count": 2, "distances_Å": {"Ru–C": 1.948}, "Hirshfeld_charge_e": 0.13, "Hirshfeld_spin": 0.01}, {"part": "CO", "count": 1, "distances_Å": {"Ru–C": 1.846}, "Hirshfeld_charge_e": 0.12, "Hirshfeld_spin": 0.0}], "angles_degrees": {"C–Ru–C": [91, 95], "C–Ru–I": [96, 97, 166], "I–Ru–I": [72]}, "zero_point_energy_eV": 0.754, "atoms_Å": "Ru 0.000 0.000 0.000; I -2.213 1.081 -0.871; I -1.738 -0.014 1.950; C 1.361 -1.036 0.934; O 2.133 -1.629 1.493; C 0.833 1.578 0.471; O 1.306 2.556 0.770; C 0.919 -0.009 -1.719; O 1.435 0.001 -2.716"}}, {"species": "RuI2(CO)3⁻", "spin": "doublet", "⟨S²⟩_in_ωB97M-V": 0.76, "spins_relaxed": ["doublet", "quartet"], "starts_relaxed": {"by the learned potential": 22, "by DFT": 4}, "in_ωB97X-D3(BJ)": {"parts": [{"part": "Ru", "count": 1, "Hirshfeld_charge_e": 0.17, "Hirshfeld_spin": 0.62}, {"part": "I", "count": 2, "distances_Å": {"Ru–I": 2.699}, "Hirshfeld_charge_e": -0.39, "Hirshfeld_spin": 0.06}, {"part": "CO", "count": 2, "distances_Å": {"Ru–C": 1.875}, "Hirshfeld_charge_e": -0.14, "Hirshfeld_spin": 0.08}, {"part": "CO", "count": 1, "distances_Å": {"Ru–C": 1.923}, "Hirshfeld_charge_e": -0.1, "Hirshfeld_spin": 0.1}], "angles_degrees": {"C–Ru–C": [93, 97], "C–Ru–I": [85, 97, 98, 165], "I–Ru–I": [92]}, "zero_point_energy_eV": 0.709, "atoms_Å": "Ru 0.000 0.000 0.000; I -2.008 1.493 1.012; I -0.399 0.963 -2.490; C 1.032 -1.319 -0.842; O 1.697 -2.111 -1.335; C 1.450 1.160 0.499; O 2.371 1.744 0.839; C -0.109 -0.956 1.609; O -0.140 -1.528 2.601"}}], "notes_on_the_results": {"doubts": ["The spin–orbit shift, which is only rough for a transition metal's ions, is 0.48 eV for e⁻ + RuI2(CO)3 → RuI(CO)3 + I⁺ + 2 e⁻ (and over 0.3 eV for the vertical ionisation energy)."]}, "run_times": ["search over shapes, conformers and spins, with the learned potential OrbMol-v2, 3 runs (7 to 9 atoms): 22 to 36 s each on 4 vCPUs (AMD EPYC).", "ωB97X-D3(BJ) relaxations of a neutral species, with its vibrations, and its single points in four functionals and with spin–orbit coupling, and its ions at that structure, its Hartree–Fock orbitals and its dipole in small fields, in PySCF (9 atoms): 2,423 s on 16 vCPUs (AMD EPYC).", "search over the ions' shapes, conformers and spins, with the learned potential OrbMol-v2, 3 runs (7 to 9 atoms): 27 to 43 s each on 4 vCPUs (AMD EPYC, Intel Xeon).", "ωB97X-D3(BJ) relaxations of a cation, with its vibrations, and its single points in four functionals and with spin–orbit coupling, in PySCF (9 atoms): 1,493 s on 16 vCPUs (AMD EPYC).", "ωB97X-D3(BJ) relaxations of an anion, with its vibrations, and its single points in four functionals and with spin–orbit coupling, in PySCF (9 atoms): 2,433 s on 16 vCPUs (AMD EPYC).", "ωB97X-D3(BJ) relaxations of a neutral species, with its vibrations, and its single points in four functionals and with spin–orbit coupling, and its ions at that structure, its Hartree–Fock orbitals and its dipole in small fields, in PySCF, 2 runs (7 to 8 atoms): 2,631 to 3,078 s each on 8 vCPUs (AMD EPYC, Intel Xeon).", "ωB97X-D3(BJ) relaxations of a cation, with its vibrations, and its single points in four functionals and with spin–orbit coupling, in PySCF, 3 runs (7 to 8 atoms): 480 to 2,851 s each on 8 vCPUs (AMD EPYC).", "ωB97X-D3(BJ) relaxations of an anion, with its vibrations, and its single points in four functionals and with spin–orbit coupling, in PySCF, 2 runs (7 to 8 atoms): 1,424 to 5,859 s each on 8 vCPUs (AMD EPYC).", "ωB97X-D3(BJ) relaxations of a neutral species, with its vibrations, and its single points in four functionals and with spin–orbit coupling, and its ions at that structure, its Hartree–Fock orbitals and its dipole in small fields, in PySCF, 2 runs (1 to 2 atoms): 21 to 43 s each on 4 vCPUs (AMD EPYC).", "ωB97X-D3(BJ) relaxations of a cation, with its vibrations, and its single points in four functionals and with spin–orbit coupling, in PySCF, 2 runs (1 to 2 atoms): 26 to 61 s each on 4 vCPUs (AMD EPYC).", "ωB97X-D3(BJ) relaxations of an anion, with its vibrations, and its single points in four functionals and with spin–orbit coupling, in PySCF (1 atoms): 39 s on 4 vCPUs (AMD EPYC).", "ωB97X-D3(BJ) relaxations of an anion, in PySCF (2 atoms): 14 s on 4 vCPUs (AMD EPYC)."]}